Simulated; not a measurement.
{"fragment": "I", "formula": "I", "face": "CoSi₂(111)", "about": "Part of a network of reactions for the thermal atomic layer deposition of CoSi2 on itself. The slab was cut from the crystal at rev-vdW-DF2's lattice (a = 5.349 Å), and is 10.7 Å thick, with its lowest 50% of atoms held and Si outermost. In rev-vdW-DF2 it had the lowest surface energy of 18 endings of 9 low-index faces that aren't polar, each in its smallest cell, at chemical potentials midway between those of the film's equilibria with its two neighbouring solids. In rev-vdW-DF2's tests of this slab with Cl, CO and an adatom, a finer k-mesh than the energies' moved an energy of adsorption by up to 0.02 eV (1.6%), a wider cell (where the site was the same) by 0.01 eV (1.2%), and more held layers by 0.09 eV (7.5%), where the percentages are of those energies' mean size.", "method": "Plane-wave PAW DFT. rev-vdW-DF2 made the structures and vibrations, from starts that learned potentials proposed, and r²SCAN+rVV10, optB88-vdW and RPBE are single points on those structures. optB88-vdW is close kin to rev-vdW-DF2, so their agreement shows little, and RPBE has no dispersion, so it binds large fragments too weakly. A star marks what is adsorbed. Each fragment is alone in its cell on a clean face, where a film that grows is crowded and rough. Energies are electronic, with no zero-point energy unless they say so. The slab is Co36Si72, with its lowest 54 atoms held, in a cell of 1.12 nm² by 27.5 Å, with a dipole correction. Its k-mesh is 2×2 shifted for structures and 3×3 shifted for energies, which are extrapolated from a Gaussian smearing of 0.2 eV. Each energy had a search for lower electronic states. rev-vdW-DF2's also tested for a magnet, and the other methods have spin only where it found one. Free molecules and solids were relaxed in rev-vdW-DF2 too, in cells and meshes of their own, and each method has one cutoff for them and the slab. Atoms count as bonded within 1.22 times the sum of their covalent radii plus 0.1 Å, and hollows of different stacking aren't told apart. Wavenumbers are with the slab held still, so by the reduced mass the stretch of a bond to one of its atoms is too low, by up to about half where that atom is much the lighter.", "search": "The learned potential PET-MAD relaxed 32 starts, which were made by docking it at random sites. Another learned potential relaxed 48 more starts. DFT relaxed 3 of the proposed structures.", "known_errors": ["Against 9 binding energies of H, O and small molecules on Ru, Rh and Ir, derived from measurements, the mean absolute error was 0.33 eV (29% of the mean size) in rev-vdW-DF2, 0.49 (43%) in r²SCAN+rVV10, 0.33 (29%) in optB88-vdW and 0.29 (25%) in RPBE. In rev-vdW-DF2, all of them were too strong. RPBE's error is mostly that of NH₃ and two alkanes, which it binds too weakly or not at all. In rev-vdW-DF2, 7 differences between them of over 0.2 eV (0.61 on average) were 25% off, and 100% had the right sign. So rev-vdW-DF2 missed our pass mark (0.2 eV and 25%, with differences under 50% off and 85% right in sign). Trends between faces are barely tested. No measured case had a halogen, a precursor or a large ligand, or was on Mo or a compound.", "A random 75 early fragments were searched again, about three times as hard and from another seed. In rev-vdW-DF2 that found a state over 0.1 eV lower (3% of a mean formation energy) in 6 of them, by at most 0.8 eV. The larger ones among them had had about 50 to 65 starts on PET-MAD, where later ones have 112."], "adsorption_energy_eV": {"reaction": "I(g) → I*", "unpaired_electrons_in_the_gas": 1, "rev-vdW-DF2": -2.52, "r²SCAN+rVV10": -2.64, "optB88-vdW": -2.46, "RPBE": -1.97, "range": "0.67 eV, 28% of their mean size (0.18 eV without RPBE)", "signs": "agree"}, "formation_energy_eV": {"reaction": "HI(g) → I* + 0.5 H2(g)", "rev-vdW-DF2": -1.39, "r²SCAN+rVV10": -1.55, "optB88-vdW": -1.38, "RPBE": -0.93, "range": "0.62 eV, 47% of their mean size (0.17 eV without RPBE)", "signs": "agree"}, "desorption": {"about": "Whole, by detailed balance with an ideal gas, assuming that every collision sticks with no barrier, on 15 sites a nm². It may react sooner. The adsorbate's atoms vibrate harmonically on a rigid slab, with imaginary modes and those under 50 cm⁻¹ raised to that, which understates the entropy of what is loosely bound.", "°C": [200, 300, 400], "rev-vdW-DF2_zero_point_change_on_adsorbing_eV": 0.01, "free_energy_of_adsorption_at_10_Pa_eV": {"rev-vdW-DF2": [-1.54, -1.33, -1.13], "r²SCAN+rVV10": [-1.66, -1.45, -1.25], "optB88-vdW": [-1.48, -1.28, -1.08], "RPBE": [-0.99, -0.78, -0.58]}, "log10_rate_constant_per_s": {"rev-vdW-DF2": [-12.5, -7.9, -4.7], "r²SCAN+rVV10": [-13.8, -9.0, -5.6], "optB88-vdW": [-11.9, -7.4, -4.3], "RPBE": [-6.6, -3.1, -0.6], "range": [7.2, 5.9, 5.0], "range_without_RPBE": [1.9, 1.6, 1.3]}}, "in_rev-vdW-DF2": {"bonded": "I to 1 Co and 1 Si", "bonds_to_the_slab_Å": {"I1–Co(s)": [2.67], "I1–Si(s)": [2.74]}, "bader_charge_e": -0.25, "work_function_eV": {"clean": 5.15, "with_it": 5.01}, "d_band_centre_of_the_bonded_atoms_when_clean_eV": -1.26, "largest_move_of_a_slab_atom_Å": 0.1, "wavenumbers_cm-1": "36 37 111", "poses_and_their_eV_above_it_on_the_structures_mesh": [["I to 1 Co and 1 Si", 0.0], ["I to 1 Si", 0.31]], "structure_Å": "I1 0.00 0.00 2.05; Co(s) 0.01 -0.47 -0.58; Si(s) 0.01 1.82 0.00"}, "run_times": ["a search for a fragment's poses with the learned potential PET-MAD (109 atoms): 107 s on 16 vCPUs (AMD EPYC).", "relaxations with a learned potential, and not DFT (109 atoms): 3 s on one shared H100.", "rev-vdW-DF2 relaxation of a slab, 4 runs (108 to 109 atoms): 32 to 112 s each on 16 vCPUs (AMD EPYC).", "rev-vdW-DF2 single point on a slab, with a search for lower electronic states, 3 runs (108 to 109 atoms): 19 to 402 s each on 16 vCPUs (AMD EPYC).", "r²SCAN+rVV10 single point on a slab, with a search for lower electronic states, 2 runs (108 to 109 atoms): 115 to 349 s each on 16 vCPUs (AMD EPYC, Intel Xeon).", "optB88-vdW single point on a slab, with a search for lower electronic states, 2 runs (108 to 109 atoms): 45 to 62 s each on 16 vCPUs (AMD EPYC).", "RPBE single point on a slab, with a search for lower electronic states, 2 runs (108 to 109 atoms): 34 to 66 s each on 16 vCPUs (AMD EPYC).", "rev-vdW-DF2 force constants of an adsorbate by finite differences in the DFT code (109 atoms): 132 s on 16 vCPUs (AMD EPYC)."]}